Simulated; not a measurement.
{"formula": "NaScV2O7", "space_group": "C2", "property": "orbital make-up of the electronic states", "method": {"name": "r²SCAN, with Löwdin's projections of the states", "program": "our DFT code", "known_error": "In our tests on 61 crystals, our DFT code and VASP agreed within 0.05 eV on a centre and 1 point on a share nine times in ten, but another choice of orbitals often changes a share by 10 to 60% of itself, and typically moves a centre by 0.1 eV, or by 0.3 for an early metal's d and 0.7 for a metal's p."}, "notes": ["Our DFT code projects the states on free atoms' orbitals, made orthogonal by Löwdin's method, and our own script averages over energy, so counts and shares are approximate.", "A shell's centre is the mean energy of the middle 80% of its filled states, over all its element's atoms, and its marks are the means around their 10% and 90% points. Its count includes its share of the bonds, so a formally empty shell has one too.", "What a shell has below the lowest energy that is counted, as in the 2s bands of N, O and F, is left out, so its count can be short.", "Energies are from the valence-band top, and states are counted down to −12 eV. A shell may have gaps between its marks, so its centre is a mean and needn't be a level. Weight in a distant band can pull a mark far out, and the centre too.", "The shares of the highest filled and the lowest empty state are means over any states that are degenerate with them. Those within 0.3 eV can differ, since a flatter band nearby can outweigh that state.", "The rest of the states lies in shells that aren't named, such as most elements' outer s, or in no orbital, as between the atoms. Most metals' empty p shells aren't projected on, so their neighbours' counts and shares take in part of that weight.", "The d shell of Sc is wide enough to take in part of the neighbours' states, so its weight in the filled states can be too high.", "The remaining notes are on the crystal's structure and ground state.", "In a chromate or an alkali metal's vanadate, the gap in r²SCAN can be too wide, as four were by 15 to 23% in our tests."], "structure": {"cell": {"a": 7.244, "b": 8.673, "c": 4.872, "beta": 103.15}, "sites": [["Na", "2a", 0, 0, 0], ["Sc", "2a", 0, 0.6136, 0], ["V", "4c", 0.2104, 0.2757, 0.4147], ["O", "2b", 0, 0.2032, 0.5], ["O", "4c", 0.1221, 0.7914, 0.2827], ["O", "4c", 0.1667, 0.4471, 0.2503], ["O", "4c", 0.2283, 0.6444, 0.8054]], "relaxed_in": "r²SCAN", "starting_structure": "a calculated one from the Open Quantum Materials Database"}, "values": {"filled_shells": {"Sc 3d": {"electrons_per_atom": 1.1, "centre_eV": -2.44, "lower_mark_eV": -3.4, "upper_mark_eV": -0.6}, "V 3d": {"electrons_per_atom": 2.9, "centre_eV": -2.93, "lower_mark_eV": -3.8, "upper_mark_eV": -1.6}, "O 2p": {"electrons_per_atom": 4.8, "centre_eV": -1.83, "lower_mark_eV": -3.5, "upper_mark_eV": -0.2}}, "shares_within_0.3_eV_of_the_valence_band_top_percent": {"O 2p": 96, "V 3d": 1, "Sc 3d": 1, "the rest": 1}, "shares_within_0.3_eV_of_the_conduction_band_bottom_percent": {"V 3d": 70, "O 2p": 19, "Sc 3d": 7, "the rest": 3}, "shares_of_the_highest_filled_state_percent": {"O 2p": 97, "V 3d": 1, "the rest": 1}, "shares_of_the_lowest_empty_state_percent": {"V 3d": 70, "O 2p": 15, "Sc 3d": 12, "the rest": 4}}, "ground_state": {"method": "r²SCAN", "program": "our DFT code", "energy_above_hull_meV_per_atom": 0, "magnetic_order": "none"}, "run_times": {"this_property": ["Our DFT code, r²SCAN single point with density of states (11 atoms, 150 k-points, 1,200-point k-mesh for the density of states): 21 s on 16 vCPUs (AMD EPYC)."]}}